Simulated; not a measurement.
{"formula": "La6CoCl10", "space_group": "P-1", "property": "relaxed structure and formation energy", "method": {"name": "r²SCAN+rVV10", "program": "dft"}, "notes": ["A learned potential took the relaxation's first steps, and DFT finished it. No distortion of lower symmetry was looked for, except any that an order of spins or orbitals brings, so the crystal may be unstable against one.", "The hull is built from a list of measured and predicted phases of these elements, in the same method. Most of those were relaxed by a learned potential and then loosely by DFT, which in a few left the potential's cell as it was.", "In our tests the cohesive energies of 22 transition metals missed by 0.4 eV per atom on average, and a compound carries its elements' errors in proportion.", "A label such as La1 counts that element's sites, in the structure's order.", "Our list of phases has no other structure of this formula, so none was compared.", "Its gap is called direct or indirect in the zone of the magnetic cell, which is twice as large as the crystal's primitive cell and folds its bands.", "Without a U, the gap in r²SCAN+rVV10 of a compound with moments on an open d shell can be several times too narrow.", "r²SCAN+rVV10 can choose the wrong magnetic order, or give one to a crystal that really has none."], "caution": "Some of these results are doubtful; see the notes after them.", "values": {"formation_energy_eV_per_atom": -2.283, "energy_above_hull_meV_per_atom": 44, "cohesive_energy_eV_per_atom": 4.84, "band_gap_eV": 0.47, "gap_is_direct": false, "least_direct_gap_eV": 0.5, "density_g_per_cm3": 4.24, "volume_Å3_per_atom": 28.73, "magnetic_order": "antiferromagnetic", "kind_of_order_is_decided_in_this_method": false, "net_moment_μB_per_formula_unit": 0.0, "dimensions_of_bonding": 3, "is_polar": false, "nearest_neighbours_Å": {"La–Co": 2.53, "La–Cl": 2.85}, "neighbours": {"La1": "6 Cl at 2.89 to 3.16 Å, 1 Co at 2.94 Å and 1 La at 3.79 Å", "La2": "1 Co at 2.53 Å, 5 Cl at 2.90 to 3.01 Å and 3 La (1 at 3.79, 1 at 3.83 and 1 at 3.86 Å)", "La3": "6 Cl at 2.85 to 3.09 Å and 1 Co at 2.89 Å", "Co": "6 La (2 at 2.53, 2 at 2.89 and 2 at 2.94 Å, the nearest two 180° apart) [octahedron, uneven bonds, angles 87 to 93°]", "Cl1 and Cl3": "3 La at 2.85 to 3.04 Å", "Cl2 and Cl5": "4 La at 2.92 to 3.16 Å", "Cl4": "3 La (1 at 2.88, 1 at 2.91 and 1 at 3.09 Å)"}, "lowest_mixture_of_other_formulas": [{"formula": "La6CoCl11", "space_group": "C2/m", "share_of_atoms": 0.941, "formation_energy_eV_per_atom": -2.416, "structure_is_by_analogy": true}, {"formula": "La3CoCl2", "space_group": "C2/m", "share_of_atoms": 0.039, "formation_energy_eV_per_atom": -1.345, "structure_is_from": "Alexandria"}, {"formula": "La", "share_of_atoms": 0.02}], "energy_above_that_mixture_meV_per_atom": 44}, "structure": {"cell": {"a": 7.57, "b": 8.762, "c": 9.447, "alpha": 119.22, "beta": 107.31, "gamma": 98.57}, "sites": [["La", "2i", -0.0042, 0.8358, 0.6423], ["La", "2i", 0.1248, 0.7655, 0.0417], ["La", "2i", 0.4013, 0.2588, 0.181], ["Co", "1a", 0, 0, 0], ["Cl", "2i", 0.1312, 0.8822, 0.3884], ["Cl", "2i", 0.1589, 0.5758, 0.7021], ["Cl", "2i", 0.2599, 0.4572, 0.0347], ["Cl", "2i", 0.4341, 0.3197, 0.5176], ["Cl", "2i", 0.4429, 0.0441, 0.8328]], "relaxed_in": "r²SCAN+rVV10", "before_relaxation": {"source": "a guess, made by putting other elements into another crystal's structure, and relaxing or resizing it with learned potentials", "space_group": "P-1", "cell": {"a": 7.547, "b": 9.067, "c": 9.37, "alpha": 110.59, "beta": 108.08, "gamma": 96.54}, "sites": [["La", "2i", 0.0278, 0.8854, 0.6795], ["La", "2i", 0.1304, 0.7697, 0.0507], ["La", "2i", 0.3839, 0.2137, 0.1634], ["Co", "1a", 0, 0, 0], ["Cl", "2i", 0.1074, 0.8458, 0.3716], ["Cl", "2i", 0.1923, 0.6335, 0.7425], ["Cl", "2i", 0.2441, 0.4644, 0.0856], ["Cl", "2i", 0.3572, 0.3015, 0.4743], ["Cl", "2i", 0.4486, 0.0737, 0.8357]]}}, "notes_on_the_results": {"notes": ["The crystal's relaxation moved far from the starting structure.", "Through its 6 Cl, La1 shares edges with 4 La, and corners with 7 La (La–Cl–La 82 to 170°). Through its 5 Cl, La2 shares edges with 2 La, and corners with 8 La (La–Cl–La 80 to 170°). Through its 6 Cl, La3 shares edges with 5 La, and corners with 5 La (La–Cl–La 80 to 155°). That count leaves out Co.", "The formation energy is relative to double hcp La, ferromagnetic fcc Co (lower in r²SCAN+rVV10 than its usual form) and Cl₂ molecules.", "The magnetic order is undecided, since the lowest states are too close to rank with confidence. The spins lie 7.6 Å or more apart and hardly couple, so they would be paramagnetic at all but the lowest temperatures.", "The gap depends on the order: in r²SCAN+rVV10 and on the same k-points, another state, with a net moment of 1.0 μB per formula unit, has a gap that is 0.08 eV narrower."], "on_the_method": {"known_error": "On compounds with a large volume per atom in our tests, it missed measured formation enthalpies by 0.06 eV per atom and volumes by 1.7% on average. Its competing phases and elements may have used any of our builds. Put on one zero, their energies agreed within 0.13 meV per atom in nine of ten, but about one magnetic run in fifty ended in another state."}}, "run_times": {"relaxation_and_ground_state": ["The learned potential PET-OMat, first guess at the structure, which DFT may not use (17 atoms): 9 s on 4 vCPUs (AMD EPYC).", "r²SCAN+rVV10 single point, 27 runs: from 12 s (17 atoms, 48 k-points, light settings) to 78 s (34 atoms, 24 k-points, spin-polarised, light settings) on 16 vCPUs, summing to 17 min.", "r²SCAN+rVV10 relaxation, 2 runs (17 atoms, spin-polarised): 50 s (48 k-points, 2 steps) and 90 s (36 k-points, 9 steps) on 16 vCPUs (Intel Xeon).", "r²SCAN+rVV10 single point with band energies, 3 runs (34 atoms, 48 k-points, spin-polarised): from 80 s (bands at 15 k-points) to 2.7 min (bands at 113 k-points) on 16 vCPUs (Intel Xeon), summing to 6.2 min.", "Together these used 6.8 vCPU-hours."]}}